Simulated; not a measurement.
{"formula": "GeV4Te8", "space_group": "F-43m", "property": "Bader charges", "method": {"name": "r²SCAN+rVV10, with Bader's analysis of the density", "program": "our DFT code", "known_error": "In our tests on over 100 crystals, our DFT code's and VASP's mean charges of an element differed by 0.01 e in the median, and by about 0.3 e at most, in perchlorates, where our DFT code's match a calculation with all the electrons."}, "notes": ["Sites are numbered by element in the order of the structure's list, and are given only where an element's atoms differ by 0.05 e or more.", "A Bader charge is not an oxidation state: in a salt it's usually smaller, and in an alloy it also counts how the atoms share the space.", "Our own script averages the atoms' charges, and gives any maximum of the density on a bond between two like atoms of a non-metal or metalloid to those atoms.", "Electrons between the atoms, as in an electride, count as an atom's unless the density has a maximum there.", "The values leave out spin–orbit coupling.", "The remaining notes are on the crystal's structure and ground state.", "r²SCAN+rVV10 can give a metal moments that are too large, or that the real one lacks, and can choose the wrong order."], "caution": "The crystal's structure or ground state is in some doubt; see the notes after the results.", "structure": {"cell": {"a": 11.119}, "sites": [["Ge", "4a", 0, 0, 0], ["V", "16e", 0.3918, 0.3918, 0.3918], ["Te", "16e", 0.1387, 0.1387, 0.1387], ["Te", "16e", 0.6301, 0.6301, 0.6301]], "relaxed_in": "r²SCAN+rVV10", "starting_structure": "a calculated one, made by putting other elements into a structure from the Materials Project or the Crystallography Open Database and relaxing it with the learned potential PET-OMat"}, "values": {"mean_charges_e": {"Ge": 0.35, "V": 1.14, "Te": -0.61}, "charges_of_unlike_sites_e": {"Te1": -0.52, "Te2": -0.7}, "mean_basin_volumes_Å3": {"Ge": 22.3, "V": 11.9, "Te": 34.2}}, "ground_state": {"method": "r²SCAN+rVV10", "program": "our DFT code", "energy_above_hull_meV_per_atom": 56, "magnetic_order": "ferromagnetic", "kind_of_order_is_decided_in_this_method": false}, "notes_on_the_results": {"notes": ["The remaining notes are on the crystal's structure and ground state.", "The magnetic order is undecided, since the lowest states are too close to rank with confidence."]}, "run_times": {"this_property": ["Our DFT code, r²SCAN+rVV10 single point with Bader charges (13 atoms, 8×8×8 k-mesh, spin-polarised): 58 s on 16 vCPUs (AMD EPYC)."]}}